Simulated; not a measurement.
{"formula": "GaSF", "space_group": "Pmn2_1", "property": "effective masses", "method": {"name": "r²SCAN+rVV10 without spin–orbit coupling or phonons, as the bare bands' conductivity masses, averaged over each edge's carriers at 300 K", "program": "The DFT code and BoltzTraP2 26.3.1", "known_error": "In our tests against HSE06 with spin–orbit coupling, r²SCAN's mean masses were 8% off for the electrons of 12 semiconductors and 13% off for the holes of nine, which were mostly too light."}, "notes": ["The layers lie in the ac plane.", "A carrier's mass is the harmonic mean over directions.", "The distance to the next band is the least at one k-point, among the states within 0.1 eV of the edge.", "Coordinates of k are in the reciprocal axes of the conventional cell.", "The remaining notes are on the crystal's structure and ground state.", "The gap in r²SCAN+rVV10 is typically 20 to 30% too narrow, by our tests."], "values": {"electron_mass_mₑ": 0.41, "electron_masses_by_direction_mₑ": {"along a": 0.26, "along c": 0.48, "along b": 0.68}, "electron_mass_within_layers_mₑ": 0.34, "electron_density_of_states_mass_mₑ": 0.43, "effective_density_of_conduction_states_at_300_K_per_cm3": 7e+18, "conduction_bottom_at": "Γ", "distance_to_the_next_conduction_band_eV": 0.5, "hole_mass_mₑ": 1.7, "hole_masses_by_direction_mₑ": {"along b": 0.75, "along c": 3.4, "along a": 7.5}, "hole_mass_within_layers_mₑ": 4.6, "hole_density_of_states_mass_mₑ": 6.7, "effective_density_of_valence_states_at_300_K_per_cm3": 4.4e+20, "valence_top_at": "near k = (0.03, 0, 0.23)", "distance_to_the_next_valence_band_eV": 0.1}, "structure": {"cell": {"a": 3.61, "b": 6.338, "c": 4.964}, "sites": [["Ga", "2a", 0, 0.1404, 0], ["S", "2a", 0, 0.8205, 0.2217], ["F", "2a", 0, 0.3391, 0.2473]], "relaxed_in": "r²SCAN+rVV10", "starting_structure": "a calculated one from the Alexandria database"}, "ground_state": {"method": "r²SCAN+rVV10", "program": "dft", "energy_above_hull_meV_per_atom": 141, "magnetic_order": "none"}, "run_times": {"this_property": ["r²SCAN+rVV10 single point with band energies, 3 runs (6 atoms, 80 k-points): from 6 s (bands at 1 k-point) to 11 s (bands at 90 k-points) on 4 vCPUs (Intel Xeon), summing to 25 s.", "r²SCAN+rVV10 single point with band energies, 4 runs (6 atoms, 80 k-points): from 7 s to 11 s (both of those: bands at 320 k-points) on 16 vCPUs (Intel Xeon), summing to 35 s.", "BoltzTraP2, band interpolation and Boltzmann transport (6 atoms, 4 bands, 690 irreducible k-points): 30 s on 4 vCPUs (Intel Xeon).", "Together these used 13 vCPU-minutes."]}}